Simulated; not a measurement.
{"formula": "Hg3Te2Cl2", "space_group": "I2_13", "property": "Pockels effect", "method": {"name": "r²SCAN perturbation theory for χ⁽²⁾, the Raman tensors and the Born charges, and r²SCAN+rVV10 finite displacements for the vibrations at Γ, in a clamped cell at 0 K and at low optical frequency", "program": "The DFT code, with our own scripts for combining those by Veithen, Gonze and Ghosez's formula", "known_error": "The error of these figures isn't known, since our tests against measurement counted no such run."}, "notes": ["A direction in square brackets is a lattice vector's.", "The values leave out spin–orbit coupling.", "The remaining notes are on the crystal's structure and ground state.", "The gap in r²SCAN+rVV10 is typically 20 to 30% too narrow, by our tests."], "caution": "Some of these results are doubtful; see the notes after them.", "values": {"largest_r_pm_per_V": null, "largest_n3r_pm_per_V": null, "largest_n3r_over_the_permittivity_along_the_field_pm_per_V": null}, "structure": {"cell": {"a": 9.312}, "sites": [["Hg", "12b", 0.3129, 0, 0.25], ["Te", "8a", 0.2861, 0.2861, 0.2861], ["Cl", "8a", 0.0272, 0.0272, 0.0272]], "relaxed_in": "r²SCAN+rVV10", "starting_structure": "a measured one from the Crystallography Open Database"}, "ground_state": {"method": "r²SCAN+rVV10", "program": "dft", "energy_above_hull_meV_per_atom": 0, "magnetic_order": "none"}, "notes_on_the_results": {"notes": ["This run failed a check, so its figures are only in these notes, as calculated, and aren't given as values. The polar vibrations' springs are so weak, above all that of the one at 12 cm⁻¹, that an error of 0.06 eV/Å² in the force constants could change the result by more than a quarter. That vibration's kinetic energy is 98% Hg.", "The electrons' response keeps r²SCAN's own gap, which is about 2.1 eV on its k-mesh, though a mesh can miss the band edges. The cell is clamped, as above its acoustic resonances, so the part that a piezoelectric strain adds is left out.", "r in pm/V, with its electrons' and its ions' parts in brackets, and x, y and z along a, b and c: r₄₁ = +3.19 (+0.21, +2.98), and symmetry gives the rest.", "The largest coefficient for any polarisation of the light and direction of the field is 3.68 pm/V, for light polarised along [111] and a field along [111]. The clamped permittivity along that field is 20.6.", "Of that coefficient, taken as positive, the electrons give +0.25 pm/V and the ions +3.44. The ions' largest parts come from the vibrations at 41 cm⁻¹ (+2.18 pm/V, with its kinetic energy 71% on Hg and 27% on Te), 12 cm⁻¹ (+2.01 pm/V, with 98% on Hg) and 26 cm⁻¹ (−0.78 pm/V, with 53% on Hg and 46% on Te). With the force constants stiffer by an assumed error of 0.06 eV/Å², the largest r would be about 2.88 pm/V. With them as much softer, it could change far more.", "The electrons' refractive index n at low frequency is 2.613. A field E changes the refractive index n by −n³rE/2.", "The product n³r reaches 65.7 pm/V, for about the same light and field as r.", "The ratio of n³r to the clamped permittivity along the field reaches 3.18 pm/V, for about the same light and field as r.", "The remaining notes are on the crystal's structure and ground state.", "An estimate puts this formula's other structure higher. It rests on a stored DFT result in the DFT code's r²SCAN, shifted by a fit to the scale of the DFT code's r²SCAN+rVV10. Only the shift depends on a structure that a learned potential relaxed."]}, "run_times": {"this_property": ["r²SCAN DFPT Raman tensors and χ⁽²⁾ with their ground state (14 atoms, 3×3×3 k-mesh, 7×7×7 k-mesh for the density and further k-points of its own for the field's response): 6.6 min on 16 vCPUs (Intel Xeon).", "r²SCAN+rVV10 finite-difference Γ-point phonons with their ground state (14 atoms, 32 k-points): 53 s on 16 vCPUs (AMD EPYC).", "r²SCAN DFPT permittivity and Born charges with their ground state (14 atoms, 32 k-points, 108-point k-mesh for the density and further k-points of its own for the field's response): 58 s on 16 vCPUs (AMD EPYC).", "Together these used 2.2 vCPU-hours."]}}